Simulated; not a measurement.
{"formula": "Cs2BaSnO4", "space_group": "I-4", "property": "band gap", "method": {"name": "HSE06, without phonons or spin–orbit coupling, but for the values that name the coupling", "program": "dft", "known_error": "In our tests on crystals other than halides to which it gave 4 to 6 eV, HSE06 missed 14 measured band gaps by 0.4 eV on average, nearly always too narrow, and 28 edges of absorption by as much, either way."}, "notes": ["HSE06's band edges were sought on its k-mesh, at points where the ground state's bands lie at or near their edges, and where its own levels pointed to a narrower gap. So a place that symmetry doesn't fix is usually taken from those bands, and is only rough.", "The change that spin–orbit coupling makes to the gap is from HSE06 made self-consistent with it.", "Coordinates of k are in the reciprocal axes of the conventional cell."], "values": {"band_gap_eV": 4.22, "gap_type": "indirect", "valence_top_at": "near k = (0.02, 0.47, 0.04)", "conduction_bottom_at": "Γ", "least_direct_gap_eV": 4.29, "least_direct_gap_at": "Γ", "band_gap_with_spin_orbit_eV": 4.19, "least_direct_gap_with_spin_orbit_eV": 4.25}, "structure": {"cell": {"a": 6.701, "c": 8.474}, "sites": [["Cs", "2a", 0, 0, 0], ["Cs", "2c", 0, 0.5, 0.25], ["Ba", "2b", 0, 0, 0.5], ["Sn", "2d", 0, 0.5, 0.75], ["O", "8g", 0.1525, 0.2993, 0.6309]], "relaxed_in": "r²SCAN+rVV10", "starting_structure": "a calculated one from the Alexandria database"}, "ground_state": {"method": "r²SCAN+rVV10", "program": "dft", "energy_above_hull_meV_per_atom": 100, "band_gap_eV": 3.21, "band_gap_with_spin_orbit_eV": 3.19, "magnetic_order": "none"}, "run_times": {"this_property": ["HSE06 single point with band energies, 2 runs (8 atoms, 3×3×3 k-mesh): 12 s (bands at 1 k-point) and 16 s (bands at 5 k-points) on 16 vCPUs (Intel Xeon).", "HSE06+SOC single point with band energies (8 atoms, 3×3×3 k-mesh, bands at 1 k-point): 38 s on 16 vCPUs (Intel Xeon).", "Together these used 18 vCPU-minutes."]}}